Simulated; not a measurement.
{"formula": "Sr3Hf2ZrAs6", "space_group": "C2/m", "property": "plasma frequency and Fermi velocity", "method": {"name": "r²SCAN", "program": "The DFT code and BoltzTraP2 26.3.1", "known_error": "In our tests on 28 metals, its plasma frequencies missed the measured ones by 13% in the median and were mostly too high, most of all in the magnets Fe and FeSn, at 1.7 and 2.6 times the measured."}, "notes": ["BoltzTraP2 interpolated the bands from 227 irreducible k-points. The sums over the Fermi surface are at 300 K, without spin–orbit coupling. The plasma frequency is Drude's, unscreened. All electrons are taken to have one mean free path λ, which isn't calculated. Correlations that make electrons heavier are left out."], "values": {"plasma_frequency_eV": 1.73, "rms_fermi_velocity_1e5_m_per_s": 5.26, "resistivity_times_mean_free_path_1e-16_ohm_m2": 88.1, "lowest_plasma_frequency_eV": 1.48, "highest_plasma_frequency_eV": 1.86, "resistivity_times_mean_free_path_along_best_axis_1e-16_ohm_m2": 78.1, "resistivity_times_mean_free_path_along_worst_axis_1e-16_ohm_m2": 112}, "structure": {"cell": {"a": 6.975, "b": 12.08, "c": 7.425, "beta": 108.24}, "sites": [["Sr", "2a", 0, 0, 0], ["Sr", "4g", 0, 0.3341, 0], ["Hf", "4h", 0, 0.1668, 0.5], ["Zr", "2d", 0, 0.5, 0.5], ["As", "4i", 0.2347, 0, 0.7108], ["As", "8j", 0.2382, 0.3322, 0.7113]], "relaxed_in": "r²SCAN", "starting_structure": "a calculated one from the Alexandria database"}, "ground_state": {"method": "r²SCAN", "program": "dft", "energy_above_hull_meV_per_atom": 0, "magnetic_order": "none"}, "notes_on_the_results": {"notes": ["The plasma frequency is 1.86 eV along b, 1.83 along a and 1.48 normal to the ab plane, with a root mean square of 1.73. On their own k-mesh, these sums have 0.10 states per eV and atom at the Fermi level.", "The resistivity times λ is 78.1 × 10⁻¹⁶ Ω m² along b, 81.1 along a and 112 normal to the ab plane, with a harmonic mean of 88.1."]}, "run_times": {"this_property": ["r²SCAN single point with band energies, 3 runs (12 atoms, 160 k-points): from 18 s (bands at 84 k-points) to 36 s (bands at 320 k-points) on 16 vCPUs (AMD EPYC), summing to 79 s.", "BoltzTraP2, band interpolation and Boltzmann transport, 2 runs (12 atoms, 6 bands): 3 s (84 irreducible k-points) and 4 s (227 irreducible k-points) on 4 vCPUs (AMD EPYC).", "Together these used 22 vCPU-minutes."]}}